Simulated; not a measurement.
{"formula": "ScTi6Sn4", "space_group": "R-3m", "property": "magnetic ground state among collinear orders", "method": {"name": "r²SCAN", "program": "dft", "known_error": "On metals with no moment on V to Ni or in an f shell in our tests, it told rightly whether a magnet has a net moment or is an antiferromagnet in 4 of 7, gave moments to 7 of 18 that have no magnetic order, and made weak magnets' moments several times too large. Its competing phases and elements may have used any of our builds. Put on one zero, their energies agreed within 0.13 meV per atom in nine of ten, but about one magnetic run in fifty ended in another state."}, "notes": ["The moments are spins alone, and a site's is that within a sphere whose radius is about 0.4 of its atom's shortest bond.", "A label such as Sn1 counts that element's sites, in the structure's order.", "The values with spin–orbit coupling rest on a further run, with no atom moved and the spins started along c. All the others leave it out.", "r²SCAN can give a metal moments that are too large, or that the real one lacks, and can choose the wrong order."], "caution": "Some of these results are doubtful; see the notes after them.", "values": {"magnetic_order": "ferromagnetic", "kind_of_order_is_decided_in_this_method": false, "net_moment_μB_per_formula_unit": 6.34, "magnetisation_T": 0.34, "site_moments_μB": {"Sc": -0.08, "Ti": 0.85, "Sn1": -0.05, "Sn2": -0.04}, "spin_polarisation_at_fermi_level_percent": -45, "with_spin_orbit": {"sizes_of_spin_moments_μB": {"Ti": 0.86}, "net_spin_moment_μB_per_formula_unit": 6.38}, "without_it_on_the_same_k_points": {"sizes_of_spin_moments_μB": {"Ti": 0.86}, "net_spin_moment_μB_per_formula_unit": 6.38}, "list_of_orders": [{"order": "parallel spins", "energy_meV_per_magnetic_atom": 0}, {"order": "spins opposed in none of the Ti–Ti pairs at 2.97 Å, all at 3.22 Å and none at 4.75 Å", "energy_meV_per_magnetic_atom": 5.0}, {"order": "spins opposed in 2/3 of the Ti–Ti pairs at 2.97 Å, none at 3.22 Å and 1/3 at 4.75 Å", "energy_meV_per_magnetic_atom": 12.2}, {"order": "spins opposed in none of the Ti–Ti pairs at 2.97 Å, all at 3.22 Å and all at 4.75 Å", "energy_meV_per_magnetic_atom": 13.2}]}, "structure": {"cell": {"a": 5.772, "c": 22.576}, "sites": [["Sc", "3a", 0, 0, 0], ["Ti", "18h", 0.1618, 0.8382, 0.4384], ["Sn", "6c", 0, 0, 0.1257], ["Sn", "6c", 0, 0, 0.3321]], "relaxed_in": "r²SCAN", "starting_structure": "a calculated one from the Open Quantum Materials Database"}, "ground_state": {"method": "r²SCAN", "program": "dft", "energy_above_hull_meV_per_atom": 0}, "notes_on_the_results": {"notes": ["By their coarse meshes of k-points, the list's energies can be several meV off.", "The polarisation is averaged over about 0.1 eV, and is negative since it favours the minority spin.", "The magnetic order is undecided, since the lowest states are too close to rank with confidence. One of them has opposed spins and no net moment, and the values are for another.", "This is the lowest state found from 17 collinear starts. The list's distances and energies, per Ti, are from rougher runs with fewer k-points, on the structure relaxed from parallel spins. With the two compared states relaxed and with the full k-points, the best other state lies 2.2 meV per Ti higher. The list leaves out further states, from +13.8 up."]}}